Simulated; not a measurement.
{"formula": "CuSnVS4", "space_group": "Imma", "property": "orbital make-up of the electronic states", "method": {"name": "r²SCAN, with Löwdin's projections of the states", "program": "our DFT code", "known_error": "In our tests on 61 crystals, our DFT code and VASP agreed within 0.05 eV on a centre and 1 point on a share nine times in ten, but another choice of orbitals often changes a share by 10 to 60% of itself, and typically moves a centre by 0.1 eV, or by 0.3 for an early metal's d and 0.7 for a metal's p."}, "notes": ["Our DFT code projects the states on free atoms' orbitals, made orthogonal by Löwdin's method, and our own script averages over energy, so counts and shares are approximate.", "A shell's centre is the mean energy of the middle 80% of its filled states, over all its element's atoms, and its marks are the means around their 10% and 90% points. Its count includes its share of the bonds, so a formally empty shell has one too.", "Energies are from the Fermi level, and states are counted down to −12 eV, or −17 for Sn 5s, Sn 5p, V 3d and S 3p. A shell may have gaps between its marks, so its centre is a mean and needn't be a level. Weight in a distant band can pull a mark far out, and the centre too.", "Densities of states are of both spins, and are converged to about 5%, except beside narrow peaks and in dips. Those at the Fermi level are averaged over about 0.1 eV, so beside a steep edge they take in its tail.", "The rest of the states lies in shells that aren't named, such as most elements' outer s, or in no orbital, as between the atoms. Most metals' empty p shells aren't projected on, so their neighbours' counts and shares take in part of that weight.", "These states are calculated without spin–orbit coupling, which would split Sn 5p.", "The remaining notes are on the crystal's structure and ground state.", "r²SCAN can give a metal moments that are too large, or that the real one lacks, and can choose the wrong order."], "caution": "The crystal's structure or ground state is in some doubt; see the notes after the results.", "values": {"filled_shells": {"Cu 3d": {"electrons_per_atom": 9.7, "centre_eV": -1.87, "lower_mark_eV": -3.7, "upper_mark_eV": -0.7}, "Sn 5s": {"electrons_per_atom": 1.2, "centre_eV": -8.25, "lower_mark_eV": -14.5, "upper_mark_eV": -2.7}, "Sn 5p": {"electrons_per_atom": 1.9, "centre_eV": null, "lower_mark_eV": null, "upper_mark_eV": -2.4}, "V 3d": {"electrons_per_atom": 3.6, "centre_eV": -1.93, "lower_mark_eV": -5.4, "upper_mark_eV": -0.4}, "S 3p": {"electrons_per_atom": 4.7, "centre_eV": -3.48, "lower_mark_eV": -5.9, "upper_mark_eV": -1.1}}, "states_at_the_fermi_level_per_eV_per_atom": 0.19, "mean_states_per_eV_per_atom_in_ranges_from_the_fermi_level": {"−1.5 to 0 eV": 0.86, "−0.3 to 0 eV": 0.28, "0 to 0.3 eV": 0.15, "0 to 1.5 eV": 0.19}, "shares_at_the_fermi_level_percent": {"V 3d": 47, "S 3p": 32, "Cu 3d": 17, "the rest": 4}, "states_at_the_fermi_level_per_eV_per_atom_of_its_element": {"Cu 3d": 0.22, "Sn 5s": 0.003, "Sn 5p": 0.007, "V 3d": 0.64, "S 3p": 0.11}}, "structure": {"cell": {"a": 7.023, "b": 7.316, "c": 10.385}, "sites": [["Cu", "4e", 0, 0.25, 0.6328], ["Sn", "4a", 0, 0, 0], ["V", "4c", 0.25, 0.25, 0.25], ["S", "8h", 0, 0.0153, 0.2469], ["S", "8i", 0.2461, 0.25, 0.4874]], "relaxed_in": "r²SCAN", "starting_structure": "a calculated one from the Materials Project"}, "ground_state": {"method": "r²SCAN", "program": "our DFT code", "energy_above_hull_meV_per_atom": 0, "magnetic_order": "antiferromagnetic"}, "notes_on_the_results": {"notes": ["Part of Sn 5p lies far down, among the s bands, which pull its lower mark down to −13.7 eV, and can pull its centre too, which comes out at −6.94 eV, so neither is given as a value.", "Within 1.5 eV of the Fermi level the density of states, per eV and atom and averaged over about 0.1 eV, is highest (1.49) at −1.45 eV. It stays above half of that from −1.83 to −0.33 eV, which reaches beyond those 1.5 eV. Within 1.5 eV of the Fermi level it is lowest (0.051) at +0.85 eV.", "The remaining notes are on the crystal's structure and ground state.", "The ground state's bands, in r²SCAN, touch or overlap only slightly, and that functional can close a real gap."]}, "run_times": {"this_property": ["Our DFT code, r²SCAN single point with density of states (28 atoms, 100 k-points, 630-point k-mesh for the density of states, spin-polarised): 92 s on 16 vCPUs (AMD EPYC)."]}}